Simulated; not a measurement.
{"formula": "Ba3V(BO3)3", "space_group": "R-3", "property": "refractive index and optical absorption", "method": {"name": "r²SCAN+U by independent particles, moved to HSE06's gap, without excitons, local fields, phonons or spin–orbit coupling", "program": "dft", "known_error": "We have no test on magnets, and in our tests on 54 other crystals with direct gaps over 1.2 eV, it missed the refractive index measured below the gap by 3% on average."}, "notes": ["The onsets share the error of HSE06's gap. In our tests on seven magnetic oxides of Ti or V, HSE06's gap was 0.9 to 2.2 eV wider than the measured one.", "Coordinates of k are in the reciprocal axes of the conventional cell.", "The remaining notes are on the crystal's structure and ground state.", "In our tests on oxides, the gap in r²SCAN with a U missed measured ones by 0.5 eV on average, and was about as often too wide as too narrow.", "r²SCAN+U can choose the wrong magnetic order, or give one to a crystal that really has none."], "caution": "Some of these results are doubtful; see the notes after them.", "structure": {"cell": {"a": 12.641, "c": 9.233}, "sites": [["Ba", "18f", 0.0388, 0.4714, 0.3035], ["V", "3a", 0, 0, 0], ["V", "3b", 0, 0, 0.5], ["B", "18f", 0.0532, 0.1794, 0.233], ["O", "18f", 0.014, 0.258, 0.1897], ["O", "18f", 0.0286, 0.8872, 0.1379], ["O", "18f", 0.0461, 0.1503, 0.3791]], "relaxed_in": "r²SCAN+U (U = 1 eV on V)", "starting_structure": "a guess, made by putting other elements into another crystal's structure, and relaxing or resizing it with learned potentials"}, "values": {"refractive_index_at_long_wavelengths": 1.79, "electronic_permittivity": 3.19, "refractive_index_at_589_nm": 1.81, "refractive_index_at_589_nm_by_polarisation": {"across c": 1.8, "along c": 1.82}, "birefringence_at_long_wavelengths": 0.017, "birefringence_at_589_nm": 0.02, "abbe_number": 51, "onset_of_direct_absorption_at_1_per_μm_eV": 4.84, "onset_above_band_gap_eV": 1.7, "onset_of_direct_absorption_at_10_per_μm_eV": 7.02, "direct_absorption_at_589_nm_per_μm": 0, "efficiency_of_an_ideal_solar_cell_0.5_μm_thick_by_direct_absorption_percent": 0.2}, "ground_state": {"method": "r²SCAN+U", "program": "dft", "energy_above_hull_meV_per_atom": 0, "magnetic_order": "ferromagnetic", "kind_of_order_is_decided_in_this_method": false}, "notes_on_the_results": {"notes": ["Those differ slightly, which adds to the error of any difference between the runs, and can by itself fail a check.", "Every transition is moved up by 1.64 eV, which makes the least direct gap 3.17 eV, as in HSE06. The band gap in HSE06 is 3.14 eV, and without phonons nothing is absorbed between the two.", "The transition across r²SCAN+U's least direct gap, at the zone-boundary point k = (0.5, 0.5, 0), is forbidden or nearly so: its Kane energy 2|p|²/m is under 0.01 eV. No transition at that point up to 3.0 eV higher has a mean Kane energy of 1 eV.", "Direct absorption that is under 1 per μm, but can still matter in a thick piece, begins at the least direct gap of 3.17 eV.", "The polarisations' onsets lie close together: their spread, from where one reaches 1 per μm to where all do, is 0.02 eV.", "Up to 10 eV, the mean ε₂, smoothed by 0.1 eV, has peaks of 0.50 at 5.0 eV and 2.8 at 9.0 eV.", "Sunlight (AM1.5G) offers 1.2 mA/cm² above the band gap of 3.14 eV, of which a film 500 nm thick on a mirror, with no reflection at its front, absorbs 0.1. With only the radiative loss of a perfect absorber with that gap, a film's efficiency would be 0.2%. That is as uncertain as the absorption near the edge.", "The shift exceeds the gap that it corrects, so the strength of the absorption near the edge is uncertain. Where that absorption is strong, the index is uncertain too, even at long wavelengths. In a magnet one shift for all transitions is crude, and those within an ion's own shell, which colour many such crystals, are missing.", "The remaining notes are on the crystal's structure and ground state.", "The magnetic order is undecided, since the lowest states are too close to rank with confidence."]}, "run_times": {"this_property": ["HSE06 single point with band energies (32 atoms, 3×3×3 k-mesh, bands at 3 k-points, spin-polarised): 5.8 min on 16 vCPUs (AMD EPYC).", "PBEsol+U single point (32 atoms, 2×2×2 k-mesh, spin-polarised): 14 s on 4 vCPUs (AMD EPYC).", "PBEsol+U search for the lowest filling of the orbitals (32 atoms, 2×2×2 k-mesh, spin-polarised, light settings): 96 s on 4 vCPUs (AMD EPYC).", "PBEsol+U single point (32 atoms, 2×2×2 k-mesh, spin-polarised): 12 s on 4 vCPUs (AMD EPYC).", "HSE06 single point with band energies (32 atoms, 3×3×3 k-mesh, bands at 3 k-points, spin-polarised): 54 s on 32 vCPUs (AMD EPYC).", "r²SCAN+U single point with independent-particle optics (32 atoms, 128 k-points, 241 bands, k·p interpolation between the k-points, spin-polarised): 94 s on 16 vCPUs (AMD EPYC).", "r²SCAN+U single point with independent-particle optics (32 atoms, 128 k-points, 1 k-point for the optics, 85 empty bands, spin-polarised): 62 s on 16 vCPUs (AMD EPYC).", "Together these used 2.9 vCPU-hours."]}}